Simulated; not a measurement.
{"formula": "TiCu4Zn3", "space_group": "P4/mmm", "property": "Bader charges", "method": {"name": "r²SCAN, with Bader's analysis of the density", "program": "our DFT code", "known_error": "In our tests on over 100 crystals, our DFT code's and VASP's mean charges of an element differed by 0.01 e in the median, and by about 0.3 e at most, in perchlorates, where our DFT code's match a calculation with all the electrons."}, "notes": ["Sites are numbered by element in the order of the structure's list, and are given only where an element's atoms differ by 0.05 e or more.", "A Bader charge is not an oxidation state: in a salt it's usually smaller, and in an alloy it also counts how the atoms share the space.", "Our own script averages the atoms' charges, and gives any maximum of the density on a bond between two like atoms of a non-metal or metalloid to those atoms.", "Electrons between the atoms, as in an electride, count as an atom's unless the density has a maximum there."], "values": {"mean_charges_e": {"Ti": 1.37, "Cu": -0.41, "Zn": 0.08}, "charges_of_unlike_sites_e": {"Zn1": -0.02, "Zn2": 0.01, "Zn3": 0.26}, "mean_basin_volumes_Å3": {"Ti": 10.1, "Cu": 13.7, "Zn": 12.7}}, "structure": {"cell": {"a": 4.16, "c": 5.943}, "sites": [["Ti", "1a", 0, 0, 0], ["Cu", "4i", 0, 0.5, 0.255], ["Zn", "1b", 0, 0, 0.5], ["Zn", "1c", 0.5, 0.5, 0], ["Zn", "1d", 0.5, 0.5, 0.5]], "relaxed_in": "r²SCAN", "starting_structure": "a calculated one from the Alexandria database"}, "ground_state": {"method": "r²SCAN", "program": "our DFT code", "energy_above_hull_meV_per_atom": 52, "magnetic_order": "none"}, "run_times": {"this_property": ["Our DFT code, r²SCAN single point with Bader charges (8 atoms, 864 k-points): 29 s on 4 vCPUs (AMD EPYC)."]}}